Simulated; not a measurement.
{"formula": "C16H14CaO8", "space_group": "C2/c", "property": "refractive index and optical absorption", "method": {"name": "r²SCAN+rVV10 by independent particles, moved to HSE06's gap, without excitons, local fields, phonons or spin–orbit coupling", "program": "dft", "known_error": "In our tests on 54 crystals with direct gaps over 1.2 eV, it missed the refractive index measured below the gap by 3% on average, while Abbe numbers were about a quarter too high, and absorption near the edge was often only half the measured."}, "notes": ["Local fields would lower the index and the absorption most for light polarised perpendicular to its chains.", "Coordinates of k are in the reciprocal axes of the conventional cell.", "The remaining notes are on the crystal's structure and ground state.", "The gap in r²SCAN+rVV10 is typically 20 to 30% too narrow, by our tests."], "structure": {"cell": {"a": 18.269, "b": 11.159, "c": 7.776, "beta": 95.66}, "sites": [["Ca", "4e", 0, 0.0509, 0.25], ["H", "8f", 0.0284, 0.3232, 0.0685], ["H", "8f", 0.074, 0.469, 0.6236], ["H", "8f", 0.0866, 0.1716, 0.5242], ["H", "8f", 0.1273, 0.2127, 0.3661], ["H", "8f", 0.1915, 0.4044, 0.5168], ["H", "8f", 0.2137, 0.1344, 0.7644], ["H", "8f", 0.2368, 0.0487, 0.1425], ["C", "8f", 0.0791, 0.353, 0.0206], ["C", "8f", 0.0855, 0.1525, 0.8835], ["C", "8f", 0.1049, 0.469, 0.0513], ["C", "8f", 0.1177, 0.2738, 0.9243], ["C", "8f", 0.1709, 0.5058, 0.992], ["C", "8f", 0.184, 0.3109, 0.863], ["C", "8f", 0.2106, 0.4264, 0.9008], ["C", "8f", 0.229, 0.2298, 0.7679], ["O", "8f", 0.0569, 0.0958, 0.9991], ["O", "8f", 0.0793, 0.1926, 0.4011], ["O", "8f", 0.0868, 0.1122, 0.7318], ["O", "8f", 0.2186, 0.2352, 0.3039]], "relaxed_in": "r²SCAN+rVV10", "starting_structure": "a measured one from the Crystallography Open Database"}, "values": {"refractive_index_at_long_wavelengths": 1.72, "electronic_permittivity": 2.97, "refractive_index_at_589_nm": 1.77, "refractive_index_at_589_nm_by_polarisation": {"at 41° from c": 1.56, "along b": 1.82, "at 36° from a": 1.92}, "birefringence_at_long_wavelengths": 0.321, "birefringence_at_589_nm": 0.363, "abbe_number": 20, "onset_of_direct_absorption_at_1_per_μm_eV": 4.17, "onset_above_band_gap_eV": 0.07, "onset_of_direct_absorption_at_10_per_μm_eV": 4.25, "direct_absorption_at_589_nm_per_μm": 0, "efficiency_of_an_ideal_solar_cell_0.5_μm_thick_by_direct_absorption_percent": 0.0}, "ground_state": {"method": "r²SCAN+rVV10", "program": "dft", "energy_above_hull_meV_per_atom": 184, "magnetic_order": "none"}, "notes_on_the_results": {"notes": ["Every transition is moved up by 1.00 eV, which makes the least direct gap 4.17 eV, as in HSE06. The band gap in HSE06 is 4.10 eV, and without phonons nothing is absorbed between the two.", "The transition across r²SCAN+rVV10's least direct gap, at a point near k = (0, 0.28, 0), is weak: its Kane energy 2|p|²/m is 0.05 eV, as a mean over polarisations. The first transition at that point whose mean Kane energy is 1 eV or more lies 0.47 eV higher. But absorption is strong just above that gap, so the transition across the least direct gap doesn't describe the edge.", "Some polarisation reaches 1 per μm at 4.17 eV, and at 4.28 eV all of them do, a spread of 0.10 eV. The first polarisation lies along b and the last at 28° from c, 90° apart.", "Up to 11 eV, the mean ε₂, smoothed by 0.1 eV, has 5 peaks, of which the lowest in energy and the most prominent are 2.9 at 4.6 eV, 3.6 at 5.4 eV, 2.1 at 6.2 eV and 1.6 at 7.7 eV.", "The onsets share the error of HSE06's gap. In our tests on crystals other than halides to which it gave 4 to 6 eV, HSE06 missed 14 measured band gaps by 0.4 eV on average, nearly always too narrow, and 28 edges of absorption by as much, either way.", "The remaining notes are on the crystal's structure and ground state.", "Its volume ends 6% smaller than in the measured structure from which it began. The calculation leaves out thermal and zero-point expansion."]}, "run_times": {"this_property": ["HSE06 single point with band energies (78 atoms, 9 k-points, bands at 7 k-points): 74 s on 16 vCPUs (AMD EPYC).", "r²SCAN+rVV10 single point with independent-particle optics (78 atoms, 24 k-points, 12-point k-mesh for the optics, 336 bands, k·p interpolation between the k-points): 46 s on 16 vCPUs (AMD EPYC).", "r²SCAN+rVV10 single point with independent-particle optics (78 atoms, 24 k-points, 1 k-point for the optics, 119 empty bands): 42 s on 16 vCPUs (AMD EPYC).", "Together these used 43 vCPU-minutes."]}}